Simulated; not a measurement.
{"material": "amorphous C₈₀H₂₀ at 2.310 g/cm³", "nominal_atomic_percent": {"C": 80.0, "H": 20.0}, "how_its_cells_were_made": "Learned potentials (NEPs) cooled 6 melts of about 118 atoms (starting temperature 4000 K) at 140 to 560 K/ps, at the stated density. Of several coolings of each, the amorphous one of lowest energy was annealed by the learned potential PET-MAD. The amorphous ones were 5 from NEP89. VASP, in r²SCAN+rVV10 without spin, then relaxed each glass's atoms at 0 K. Springs hindered gas molecules from forming while it was hot. The density is an input. So fast a quench leaves far more dangling bonds than a real film has, and the composition may really crystallise or unmix.", "remarks": ["Some of these results are doubtful; see the notes after them."], "cell": "Number 5 of 5. One cell's values scatter about the glass's.", "atoms_in_the_cell": {"C": 95, "H": 24}, "structure": {"method": "A learned potential's quench, last relaxed in r²SCAN+rVV10 by our DFT code.", "cubic_cell_side_angstrom": 9.427, "positions_angstrom": {"C": [[0.28, 5.29, 6.27], [0.99, 5.34, 2.58], [1.35, 5.59, 4.02], [3.43, 2.98, 0.99], [6.98, 0.37, 4.32], [5.04, 5.36, 3.5], [0.16, 6.27, 7.46], [7.81, 8.21, 8.96], [3.39, 3.5, 2.46], [3.79, 1.74, 7.34], [6.41, 1.32, 2.08], [9.35, 4.33, 9.12], [8.97, 3.91, 1.05], [4.06, 8.8, 8.16], [7.6, 7.96, 7.48], [4.4, 4.45, 2.5], [2.37, 2.91, 9.3], [0.94, 7.53, 7.65], [5.42, 8.93, 7.6], [1.1, 1.44, 4.91], [7.37, 2.47, 7.04], [5.02, 4.61, 1.2], [1.93, 1.39, 6.02], [6.06, 2.85, 7.14], [5.53, 4.11, 7.4], [6.15, 5.29, 7.17], [3.74, 2.27, 4.61], [8.92, 7.43, 5.5], [8.45, 1.11, 8.7], [8.28, 6.83, 6.79], [5.66, 6.41, 8.01], [0.06, 1.96, 8.73], [4.13, 8.59, 5.44], [3.15, 0.49, 7.87], [1.2, 7.67, 8.99], [0.2, 5.64, 8.85], [1.08, 8.63, 6.67], [2.05, 7.59, 2.25], [0.34, 4.1, 2.25], [9.19, 8.93, 5.89], [3.05, 6.33, 5.6], [3.53, 7.49, 6.22], [3.05, 5.16, 6.41], [0.08, 3.22, 8.0], [6.78, 9.19, 5.52], [1.75, 8.81, 0.14], [8.15, 0.06, 0.25], [6.06, 0.75, 7.86], [5.26, 1.76, 7.51], [0.22, 6.14, 4.98], [2.16, 8.76, 1.44], [6.94, 0.2, 1.23], [7.35, 5.54, 6.27], [4.01, 6.4, 8.27], [5.58, 8.55, 6.08], [8.34, 6.65, 4.42], [4.39, 3.88, 0.29], [3.59, 7.56, 7.56], [2.8, 7.54, 3.49], [0.81, 6.55, 0.35], [7.81, 3.14, 1.14], [8.44, 3.37, 6.99], [6.38, 8.41, 1.3], [4.21, 4.01, 8.23], [6.31, 6.33, 9.39], [5.17, 8.02, 2.05], [1.38, 1.78, 0.02], [2.5, 6.47, 4.33], [7.86, 9.21, 6.61], [1.41, 2.43, 3.87], [3.23, 1.89, 5.89], [3.26, 2.88, 8.08], [5.18, 2.08, 4.23], [8.3, 1.0, 4.09], [7.5, 1.06, 7.53], [3.52, 5.2, 7.68], [5.61, 6.79, 2.87], [6.97, 7.53, 0.32], [3.85, 8.5, 3.95], [8.5, 2.11, 3.19], [1.8, 0.41, 7.18], [0.28, 2.92, 3.14], [9.36, 0.62, 4.88], [5.79, 0.77, 3.44], [4.79, 9.05, 3.12], [1.93, 0.59, 8.72], [6.56, 5.1, 3.64], [6.1, 5.51, 1.03], [7.07, 5.98, 4.81], [6.11, 7.71, 7.36], [6.74, 5.92, 2.32], [7.52, 2.32, 2.22], [1.24, 6.45, 1.72], [2.8, 2.76, 3.64], [8.44, 4.54, 6.37]], "H": [[6.32, 6.73, 5.01], [5.6, 1.8, 1.52], [8.47, 7.07, 3.43], [1.86, 3.88, 9.33], [1.55, 4.62, 4.45], [4.53, 5.42, 4.45], [3.85, 6.43, 9.35], [4.35, 7.82, 1.36], [5.47, 2.89, 3.58], [2.88, 4.2, 5.95], [2.65, 0.19, 1.9], [5.99, 7.31, 3.73], [3.84, 1.96, 1.06], [4.18, 8.7, 9.24], [7.16, 3.11, 0.27], [1.67, 8.25, 5.83], [3.76, 0.13, 5.75], [1.08, 3.38, 7.57], [7.72, 6.34, 2.11], [5.8, 2.17, 5.11], [9.01, 9.3, 0.9], [1.13, 4.64, 6.28], [6.93, 4.08, 3.67], [1.25, 1.55, 1.07]]}}, "density": {"method": "It's an input.", "g_per_cm3": 2.31}, "pressure": {"method": "The static pressure at that density, in r²SCAN+rVV10 by our DFT code.", "known_error": "It was within 1.5 GPa of VASP's in 19 films. It depends on the quench, and isn't a prediction of a deposited film's stress.", "gpa": 6.2}, "thermal_conductivity": {"method": "Calculated by the harmonic theory of Allen and Feldman, in r²SCAN+rVV10 without spin, by our plane-wave PAW DFT code. That relaxed the cell's atoms again at its volume, to 0.003 eV/Å, and found its force constants by perturbation theory, at 500 eV and the k-point (¼, ¼, ¼). They were interpolated to 4×4×4 wavevectors. The long-ranged forces of the Born charges are left out in this cell, where the filled and empty levels at that k-point, which may be a defect's, lie within 0.5 eV, and the levels there are smeared by 0.05 eV. A mode's diffusivity sums its couplings to the others by the heat flux, and we gave that sum's delta function a Gaussian's standard deviation of 2.7 meV, which is four spacings of the lower half of the modes. The modes have Bose–Einstein statistics, and the structure is frozen at every temperature. Anharmonicity, the long free paths of sound waves, any electrons' heat and a film's interfaces are left out.", "known_error": "It failed its check, and can read far too low. For 17 films of silicon nitride, silicon and carbon at room temperature, it gave a median 0.7 of the measured value, and 0.4 to 1.0 for eight in ten. It told them apart no better than one constant does. Hydrogenated silicon came out at a third of the measured value, and a bulk diamond-like carbon at under a tenth. Three carbon films read 0.8 to 1.5 at room temperature, and 0.4 to 0.9 at 100 K.", "cautions": ["Some of these results are doubtful; see the notes after them."], "at_300_k_w_per_m_k": 1.6, "along_x_y_and_z_at_300_k_w_per_m_k": [1.46, 1.68, 1.66], "by_temperature_w_per_m_k": {"100 K": 0.408, "150 K": 0.741, "200 K": 1.07, "250 K": 1.36, "300 K": 1.6, "400 K": 1.97, "500 K": 2.22, "600 K": 2.38}, "notes_on_the_results": {"cautions": ["In this cell, halving or doubling the Gaussian changes the value at 100 K by 22%."]}}, "notes_on_the_results": {"remarks": ["1 of the 6 melts ended with crystallites or stacked layers, and is left out."]}, "run_times": ["r²SCAN+rVV10 relaxation, perturbation theory and Allen–Feldman sums in our DFT code (119 atoms): 475 s on 16 vCPUs (AMD EPYC)."]}